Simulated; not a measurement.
{"title": "Later ligand exchange, on amorphous SiO₂ with 4.1 OH per nm²: first Ta(NMe₂)₅ binds at O–H and loses NMe₂ as HNMe₂; and in this step the grafted group loses NMe₂ as HNMe₂ to another O–H", "sort": "later ligand exchange", "process": "Steps of this sort occur in a precursor's half-cycle of atomic layer deposition. These molecules and this surface are one of many combinations that were calculated for comparison, and need not be a working process.", "equation": "O–H* + O–Ta(NMe₂)₄* → (O)₂Ta(NMe₂)₃* + HNMe₂", "notation": "A star marks what is bound to the surface. The atoms before a grafted atom count the surface's hydrogens that its ligands have taken, and it may be bonded to more. NMe₂ is dimethylamido.", "surface": "amorphous SiO₂ with 4.1 OH per nm², carrying the product of O–H* + Ta(NMe₂)₅ → O–Ta(NMe₂)₄* + HNMe₂. Its Ta atom is bonded to one O of the face's own", "molecules": ["Ta(NMe₂)₅, pentakis(dimethylamido)tantalum (PDMAT)", "HNMe₂, dimethylamine"], "series": [{"series": "on several surfaces: first Ta(NMe₂)₅ binds at X–H and loses NMe₂ as HNMe₂; and in this step the grafted group loses NMe₂ as HNMe₂ to another X–H", "what_changes": "the surface", "here": "amorphous SiO₂ with 4.1 OH per nm²"}, {"series": "on amorphous SiO₂ with 4.1 OH per nm²: first TaL₅ binds at O–H and loses L as HL; and in this step the grafted group loses L as HL to another O–H", "what_changes": "the ligand L", "here": "NMe₂"}, {"series": "on amorphous SiO₂ with 4.1 OH per nm²: first a precursor of Ta binds at O–H and loses NMe₂ as HNMe₂; and in this step the grafted group loses NMe₂ as HNMe₂ to another O–H", "what_changes": "the rest of the precursor", "here": "Ta(NMe₂)₅"}, {"series": "on amorphous SiO₂ with 4.1 OH per nm²: Ta(NMe₂)₅ loses one NMe₂ after another, the first as it arrives from the gas", "what_changes": "the number of ligands already lost", "here": 1}], "method": {"slab": "The slab was cut from a glass that the learned potential PET-MAD-S 1.6 quenched from the melt, and that r²SCAN+rVV10 relaxed to zero stress. Its lower part is held, and the cut bonds there are capped with H or OH. That potential chose which silanols to condense, and annealed the top, and r²SCAN+rVV10 then chose among several forms. This is one patch of 1.5 nm² of one glass, whose sites differ from each other and from other patches'. It has strained small rings, and hollows about 5 Å deep. The first exchange was kept to silanols with another Si's within 3.2 Å, so that a second is in reach. For this record DFT relaxed all but the 34 held atoms of the slab's 137 (TaSi₂₉C₈H₃₅N₄O₆₀), in a periodic cell of 12.05 by 12.04 Å at 91° (1.45 nm²) that is 27.5 Å high.", "dft": "Plane-wave PAW DFT in our DFT code, with a cutoff of 540 eV (around which the plane waves fade out), the Γ point alone, Gaussian smearing of 0.01 eV and a dipole correction. Each gas is one molecule in a box, at the same cutoff. Structures were converged on r²SCAN+rVV10's own forces, to 0.03 eV/Å unless a doubt says otherwise, by our optimiser, in which a learned potential only chooses the next point. Each energy is then a single point with a search for lower electronic states, magnetic ones included. The values in HSE06-D3(BJ), rev-vdW-DF2, RPBE and ωB97M-V are such single points on r²SCAN+rVV10's structures, and not those methods' own minima or saddles. RPBE has no dispersion term, so can put a state that dispersion binds, as it does a large adsorbed molecule, far too high.", "search": "Paths were searched with the potential PET-MAD (PET-MAD-S 1.6, learned from r²SCAN without spin), with D3(BJ) added. From 12 choices of reacting atoms it relaxed 224 poses with the bonds half made, tried to climb from 32 of them to saddles, and drove the bonds from 20 other starts, and found 35 paths, repeats included. The choices were of these sorts: at an OH bonded to one Si, with that group's own hydrogen; at an OH bonded to one Si, with the proton of a neighbour, an OH bonded to one Si. A second learned potential made 190 further searches for saddles. 9 of the lowest paths were then tried in DFT. The record gives one that runs downhill from the gas if there is one, and otherwise the lowest, preferring those without side reactions. Each saddle has a negative curvature in DFT, and was followed down on both sides. A lower path, or another reaction altogether, may exist.", "zero_point_terms": "They are harmonic, from the vibrations of 17 atoms at and around the reacting bonds, with all the others held. Each is for r²SCAN+rVV10's own states, and needn't suit a method whose value is between others.", "warnings": "The optimiser's points go through the program's interface for dynamics, which can warn of a trajectory's energy whenever the search jumps to an unrelated structure. A real change of electronic state at a given structure shows against its single point, and is then listed as a doubt."}, "known_errors": ["This sort of step missed our check against measurements. Against 4 measured apparent activation energies, of silanes with silica's OH and of water with Al–CH₃, with zero-point terms added, r²SCAN+rVV10 was off by 0.27 eV on average (31% of their mean size), and too low in 2. On the same structures the error was 0.26 eV (30%) in HSE06-D3(BJ), 0.28 eV (33%) in rev-vdW-DF2, 0.48 eV (56%) in RPBE. Of 5 differences over 0.3 eV between those cases, r²SCAN+rVV10 had the right sign in 3, and was off by 0.45 eV (55%) on average. One reference was measured in supercritical CO₂, and one is our slope through two measured rates. No barrier of a metal precursor, or on a nitride, was checked. As a rough test of energies, one molecule's ligand exchanges in r²SCAN+rVV10 released this share of a whole cycle's measured heat, which includes the film's condensation: 72% for Al₂O₃.", "In 97 random steps of this kind, searched with one potential, a second search with twice the tries found a path more than 0.1 eV lower, or one with no barrier, in 16, where barriers averaged 0.9 eV. Three slower ones hadn't ended, and neither search can find a mechanism that wasn't among its routes.", "On our structures, mostly of non-metals, VASP's single points repeated 133 of r²SCAN+rVV10's barriers to 0.008 eV on average (1% of their mean size), and 159 reaction energies to 0.012 eV (1%). A finer k-mesh moved such values by under 0.01 eV on average (under 1%), and by 0.17 eV at most.", "Energies are electronic ones, extrapolated to no smearing, with no zero-point, thermal or entropy terms and no spin–orbit coupling. They hold for this slab and coverage, and the slab's size wasn't varied for this case."], "doubts": ["Some of these results are doubtful; see the notes after them."], "reacting_bonds": {"site_and_mechanism": "at an OH bonded to one Si, with that group's own hydrogen", "bonds_to_form": ["H97–N103", "Ta101–O96"], "bonds_to_break": ["O96–H97"], "bonds_free_to_break_or_stay": ["Ta101–N103"]}, "outcome": "Two saddles were found on the path. The path's largest rise is from the path's end to the products apart.", "values": [{"quantity": "barrier", "definition": "The energy of saddle 2 less that of the surface before the step. It's the path's largest rise from a minimum to a later saddle. The path itself starts 0.13 eV above the latter, and no barrier between those two was calculated. In ωB97M-V, another of the path's saddles or minima gives a larger value, which is the one given.", "eV": {"r²SCAN+rVV10": 0.3, "HSE06-D3(BJ)": 0.36, "rev-vdW-DF2": 0.3, "RPBE": 0.48, "ωB97M-V": 0.34}, "agreement": "The slab's 4 methods with dispersion span 0.06 eV, or 20% of r²SCAN+rVV10's value.", "zero_point_term_to_add_eV": {"r²SCAN+rVV10": 0.04}}, {"quantity": "reverse barrier", "definition": "The energy of saddle 2 less that of the path's end. It's the largest such rise on the way back from the path's end. In ωB97M-V, another of the path's saddles or minima gives a larger value, which is the one given.", "eV": {"r²SCAN+rVV10": 1.05, "HSE06-D3(BJ)": 1.05, "rev-vdW-DF2": 0.93, "RPBE": 1.05, "ωB97M-V": 1.2}, "agreement": "The slab's 4 methods with dispersion span 0.27 eV, or 26% of r²SCAN+rVV10's value.", "zero_point_term_to_add_eV": {"r²SCAN+rVV10": -0.05}}, {"quantity": "largest rise", "definition": "Each method's own largest rise from one state to a later one, between the reactants and the products, among the states that it calculated. In r²SCAN+rVV10 it's from the path's end to the products apart.", "eV": {"r²SCAN+rVV10": 0.89, "HSE06-D3(BJ)": 0.8, "rev-vdW-DF2": 0.76, "RPBE": 0.48, "ωB97M-V": 0.96}, "agreement": "The slab's 4 methods with dispersion span 0.20 eV, or 22% of r²SCAN+rVV10's value.", "zero_point_term_to_add_eV": {"r²SCAN+rVV10": -0.1}}, {"quantity": "reaction energy", "definition": "The energy of the products apart less that of the surface before the step. It's negative where the step releases energy. The surface after was relaxed from this path's end, and may not be in its lowest form.", "eV": {"r²SCAN+rVV10": 0.14, "HSE06-D3(BJ)": 0.12, "rev-vdW-DF2": 0.13, "RPBE": -0.6, "ωB97M-V": 0.1}, "agreement": "The slab's 4 methods with dispersion agree on the sign, and span 0.04 eV, or 29% of r²SCAN+rVV10's value. RPBE, without dispersion, has the opposite sign to r²SCAN+rVV10.", "zero_point_term_to_add_eV": {"r²SCAN+rVV10": -0.01}}, {"quantity": "reaction energy to the lowest product found", "definition": "The same equation's energy, to the lowest product of a separate search over sites and conformers, which a learned potential proposed and DFT relaxed. No path to that product was calculated. This case's series take this value. Its route or site, before it relaxed: at an OH bonded to one Si, with the proton of a neighbour, an OH bonded to one Si. In it O94 is bonded to Si72 and Ta101; H95 is bonded to O96; O96 is bonded to H95 and Si72; Ta101 is bonded to N130, O94, N112, N121, O98 and C131. It's the lower of the two in r²SCAN+rVV10, but in RPBE the product of the plain reaction energy lies lower.", "eV": {"r²SCAN+rVV10": -0.04, "HSE06-D3(BJ)": -0.04, "rev-vdW-DF2": 0.01, "RPBE": -0.54, "ωB97M-V": -0.08}, "agreement": "The slab's 4 methods with dispersion lie on both sides of zero, and span 0.09 eV. RPBE, without dispersion, has the same sign as r²SCAN+rVV10."}, {"quantity": "reaction energy before anything leaves", "definition": "The energy of the path's end less that of the surface before the step.", "eV": {"r²SCAN+rVV10": -0.76, "HSE06-D3(BJ)": -0.69, "rev-vdW-DF2": -0.63, "RPBE": -0.57, "ωB97M-V": -0.86}, "agreement": "The slab's 4 methods with dispersion agree on the sign, and span 0.23 eV, or 30% of r²SCAN+rVV10's value. RPBE, without dispersion, has the same sign as r²SCAN+rVV10.", "zero_point_term_to_add_eV": {"r²SCAN+rVV10": 0.09}}, {"quantity": "desorption energy of what leaves", "definition": "The energy of the products apart less that of the path's end. It includes the surface's relaxation afterwards, and no barrier to it was searched for.", "eV": {"r²SCAN+rVV10": 0.89, "HSE06-D3(BJ)": 0.8, "rev-vdW-DF2": 0.76, "RPBE": -0.03, "ωB97M-V": 0.96}, "agreement": "The slab's 4 methods with dispersion agree on the sign, and span 0.20 eV, or 22% of r²SCAN+rVV10's value.", "zero_point_term_to_add_eV": {"r²SCAN+rVV10": -0.1}}], "notes": ["The first search's path had its top at +0.30 eV from the surface before the step in r²SCAN+rVV10, and a saddle at which none of the step's bonds was clearly changing. So the search was repeated from another seed. That gave a path whose saddles and end reach +0.33 eV, and whose last energy, with any further reactions, is -0.03 eV. It was less sound or not clearly better, so this record gives the first. The first's last energy is +0.14 eV.", "No rate is given, since the barrier or the vibrations that were calculated don't support one."], "states": {"about": "All of these are r²SCAN+rVV10's, unless a key names another method. An atom's number is its place in the cell, and a bonded neighbour is any atom within about 1.3 times the sum of the covalent radii, which at a saddle can be a mere contact. Energies count from the surface before the step, with any arriving gas far away. An imaginary wavenumber is from DFT's curvature along a direction that the optimiser's model gave, so its size is a lower limit. A slab's gap and edges are those of the whole thin slab at its k-points, surface states and underside included, so they aren't the material's own. Where a molecule has no bound empty level, its LUMO is a state of its box. The dipole is the whole cell's, and is positive where its positive end is on top.", "in_order": [{"state": "the surface before the step", "is": "a minimum", "energy_eV": 0.0, "lengths_Å": {"H97–N103": 2.78, "Ta101–O96": 3.92, "O96–H97": 1.0, "Ta101–N103": 1.98}, "bonded_neighbours_Å": {"O96": "H97 1.00, Si72 1.61", "H97": "O96 1.00", "Ta101": "N130 1.95, N112 1.98, N103 1.98, N121 2.01, O98 2.14", "N103": "C104 1.45, C102 1.46, Ta101 1.98"}, "bader_charges_e": {"O96": -1.52, "H97": 0.67, "Ta101": 2.66, "N103": -1.24}, "gap_eV": {"r²SCAN+rVV10": 3.46, "HSE06-D3(BJ)": 4.28}, "band_edges_from_the_vacuum_eV": {"r²SCAN+rVV10": {"highest_filled": -4.89, "lowest_empty": -1.43}, "HSE06-D3(BJ)": {"highest_filled": -5.49, "lowest_empty": -1.21}}, "dipole_e_Å": -0.1}, {"state": "the path's start", "is": "a minimum", "energy_eV": 0.13, "lengths_Å": {"H97–N103": 1.78, "Ta101–O96": 3.66, "O96–H97": 1.0, "Ta101–N103": 2.04}}, {"state": "saddle 1", "is": "a saddle", "energy_eV": 0.24, "lengths_Å": {"H97–N103": 1.25, "Ta101–O96": 3.59, "O96–H97": 1.25, "Ta101–N103": 2.15}, "angles_deg": {"O96–H97–N103": 176, "Ta101–N103–H97": 99, "H97–O96–Ta101": 34, "N103–Ta101–O96": 43}, "imaginary_wavenumber_per_cm": 433, "bonded_neighbours_Å": {"O96": "H97 1.25, Si72 1.59", "H97": "O96 1.25, N103 1.25", "Ta101": "N130 1.93, N112 1.97, N121 2.01, N103 2.15, O98 2.01", "N103": "H97 1.25, C102 1.47, C104 1.47, Ta101 2.15"}, "bader_charges_e": {"O96": -1.53, "H97": 0.57, "Ta101": 2.68, "N103": -1.22}, "gap_eV": {"r²SCAN+rVV10": 3.87, "HSE06-D3(BJ)": 4.82}, "dipole_e_Å": 0.28}, {"state": "intermediate 1", "is": "a minimum", "energy_eV": 0.23, "lengths_Å": {"H97–N103": 1.12, "Ta101–O96": 3.66, "O96–H97": 1.44, "Ta101–N103": 2.19}}, {"state": "saddle 2", "is": "a saddle", "energy_eV": 0.3, "lengths_Å": {"H97–N103": 1.07, "Ta101–O96": 3.14, "O96–H97": 1.53, "Ta101–N103": 2.26}, "angles_deg": {"O96–H97–N103": 160, "Ta101–N103–H97": 89, "H97–O96–Ta101": 51, "N103–Ta101–O96": 54}, "imaginary_wavenumber_per_cm": 29, "bonded_neighbours_Å": {"O96": "Si72 1.57", "H97": "N103 1.07", "Ta101": "N130 1.94, N112 1.96, N121 2.01, N103 2.26, O98 1.99", "N103": "H97 1.07, C104 1.47, C102 1.47, Ta101 2.26"}, "bader_charges_e": {"O96": -1.57, "H97": 0.52, "Ta101": 2.69, "N103": -1.2}, "gap_eV": {"r²SCAN+rVV10": 3.59, "HSE06-D3(BJ)": 4.54}, "dipole_e_Å": 0.42}, {"state": "the path's end", "is": "a minimum", "energy_eV": -0.76, "lengths_Å": {"H97–N103": 1.02, "Ta101–O96": 1.99, "O96–H97": 2.38, "Ta101–N103": 2.43}, "bonded_neighbours_Å": {"O96": "Si72 1.58, Ta101 1.99", "H97": "N103 1.02", "Ta101": "N130 1.99, N121 2.01, N112 2.03, N103 2.43, O96 1.99, O98 2.04", "N103": "H97 1.02, C104 1.47, C102 1.47, Ta101 2.43"}, "bader_charges_e": {"O96": -1.52, "H97": 0.4, "Ta101": 2.81, "N103": -1.09}, "gap_eV": {"r²SCAN+rVV10": 3.36, "HSE06-D3(BJ)": 4.17}, "dipole_e_Å": 0.07}, {"state": "the surface after the step", "is": "a minimum", "lengths_Å": {"Ta101–O96": 1.99}, "bonded_neighbours_Å": {"O96": "Si72 1.60, Ta101 1.99", "Ta101": "N130 1.94, N121 1.99, N112 1.99, O96 1.99, O98 2.04"}, "bader_charges_e": {"O96": -1.51, "Ta101": 2.75}, "gap_eV": {"r²SCAN+rVV10": 3.83, "HSE06-D3(BJ)": 4.68}, "band_edges_from_the_vacuum_eV": {"r²SCAN+rVV10": {"highest_filled": -5.22, "lowest_empty": -1.39}, "HSE06-D3(BJ)": {"highest_filled": -5.84, "lowest_empty": -1.15}}, "dipole_e_Å": -0.03}, {"state": "the leaving gas", "is": "a molecule of C₂H₇N", "lengths_Å": {"H97–N103": 1.01}, "bonded_neighbours_Å": {"H97": "N103 1.01", "N103": "H97 1.01, C102 1.45, C104 1.45"}, "bader_charges_e": {"H97": 0.34, "N103": -1.03}, "homo_lumo_gap_eV": {"r²SCAN+rVV10": 5.14, "HSE06-D3(BJ)": 5.59}}]}, "structures": {"about": "Positions in Å of the reacting groups and the atoms that hold them, with the vacuum along +z. The slab is periodic in its plane, so two bonded atoms may be printed a cell apart. The minima and saddles are r²SCAN+rVV10's.", "the path's start": "Si72 8.26 6.49 14.72; O96 8.41 5.17 15.63; H97 7.74 4.99 16.35; O98 7.22 2.70 16.25; Ta101 5.48 3.47 17.02; C102 6.38 6.17 18.24; N103 6.77 4.83 17.83; C104 7.93 4.38 18.60; H105 7.20 6.87 18.05; H106 5.52 6.51 17.66; H107 6.13 6.21 19.30; H108 8.26 3.40 18.27; H109 7.71 4.34 19.67; H110 8.77 5.08 18.47; N112 5.14 1.72 17.87; N121 3.89 4.32 17.93; N130 4.66 3.76 15.28", "saddle 1": "Si72 8.28 6.44 14.73; O96 8.43 5.16 15.64; H97 7.72 5.01 16.65; O98 7.21 2.68 16.24; Ta101 5.55 3.51 17.02; C102 6.74 6.20 18.19; N103 7.08 4.86 17.71; C104 8.09 4.25 18.60; H105 7.63 6.84 18.13; H106 5.97 6.65 17.56; H107 6.40 6.18 19.23; H108 8.38 3.28 18.21; H109 7.71 4.15 19.62; H110 8.98 4.89 18.63; N112 5.14 1.80 17.90; N121 4.15 4.51 18.06; N130 4.61 3.73 15.35", "saddle 2": "Si72 8.27 6.35 14.71; O96 8.40 5.02 15.53; H97 8.11 4.76 17.01; O98 7.21 2.65 16.27; Ta101 5.78 3.91 16.84; C102 7.68 6.12 18.43; N103 7.57 4.74 17.94; C104 8.21 3.80 18.87; H105 8.74 6.42 18.45; H106 7.15 6.79 17.77; H107 7.29 6.21 19.44; H108 8.24 2.80 18.42; H109 7.66 3.76 19.81; H110 9.24 4.11 19.08; N112 4.88 2.50 17.85; N121 4.68 5.38 17.68; N130 4.83 4.00 15.14", "the path's end": "Si72 8.13 6.43 14.76; O96 7.59 5.21 15.61; H97 8.94 4.11 17.23; O98 7.52 2.65 16.24; Ta101 6.35 4.23 16.82; C102 8.95 5.73 18.43; N103 8.44 4.41 18.06; C104 8.70 3.41 19.11; H105 10.05 5.73 18.48; H106 8.63 6.47 17.69; H107 8.56 6.01 19.40; H108 8.45 2.42 18.73; H109 8.07 3.63 19.97; H110 9.75 3.43 19.42; N112 5.52 2.89 18.09; N121 5.68 5.79 17.88; N130 4.95 4.13 15.42"}, "notes_on_the_results": {"doubts": ["At saddle 2 none of the step's own bonds is clearly forming or breaking: each is either well beyond a bond's length or little changed by the unstable mode, in which O96 moves most. So it's either a very loose saddle or that of another motion on the way, such as a group's turning. Values that rest on it are this path's, and a better path may lie lower."]}, "run_times": ["search for the lowest product with the learned potential PET-MAD and D3(BJ), 2 runs (137 to 147 atoms): 620 to 1,149 s each on 16 vCPUs (AMD EPYC).", "first guesses at the step's saddles with the learned potential PET-MAD and D3(BJ), 3 runs (137 to 147 atoms): 930 to 1,035 s each on 16 vCPUs (AMD EPYC).", "relaxations with a learned potential, and not DFT, 2 runs (127 to 137 atoms): 43 to 67 s each on one shared H100.", "checks of the proposed structures with the learned potential PET-MAD and D3(BJ), 4 runs (137 to 147 atoms): 115 to 597 s each on 8 vCPUs (AMD EPYC).", "r²SCAN+rVV10 relaxation in our DFT code, with the learned potential PET-MAD choosing the steps, 12 runs (101 to 137 atoms): 30 to 641 s each on 16 vCPUs (AMD EPYC, Intel Xeon).", "r²SCAN+rVV10 single point in our DFT code, with a search for lower electronic states, 20 runs (101 to 137 atoms): 40 to 332 s each on 16 vCPUs (AMD EPYC, AMD EPYC 9755, Intel Xeon, Intel Xeon 6975P-C).", "r²SCAN+rVV10 relaxation of a molecule in our DFT code, with the learned potential PET-MAD choosing the steps (46 atoms): 52 s on 16 vCPUs (AMD EPYC).", "r²SCAN+rVV10 single point of a molecule in our DFT code, with a search for lower electronic states (46 atoms): 48 s on 16 vCPUs (AMD EPYC).", "search for the step's paths with the learned potential PET-MAD and D3(BJ), 2 runs (137 atoms): 6,730 to 9,186 s each on 16 vCPUs (AMD EPYC, Intel Xeon).", "searches for saddles and their ends with a learned potential, and not DFT, 6 runs (137 atoms): 19 to 469 s each on one shared H100.", "turning groups about their bonds, with no energies, 2 runs: 3 s each on 4 vCPUs (AMD EPYC).", "r²SCAN+rVV10 search for saddles and their ends in our DFT code, with the learned potential PET-MAD choosing the steps, 2 runs (137 atoms): 4,864 to 11,714 s each on 16 vCPUs (AMD EPYC, Intel Xeon).", "r²SCAN+rVV10 relaxation of a molecule in our DFT code, with the learned potential PET-MAD choosing the steps, 3 runs (10 atoms): 21 to 51 s each on 8 vCPUs (AMD EPYC, Intel Xeon).", "r²SCAN+rVV10 single point of a molecule in our DFT code, with a search for lower electronic states, 3 runs (10 atoms): 19 to 29 s each on 8 vCPUs (AMD EPYC, AMD EPYC 9755).", "rev-vdW-DF2 single point in our DFT code, with a search for lower electronic states, 2 runs (127 to 137 atoms): 65 to 100 s each on 16 vCPUs (Intel Xeon, Intel Xeon 6975P-C).", "RPBE single point in our DFT code, with a search for lower electronic states, 2 runs (127 to 137 atoms): 36 to 106 s each on 16 vCPUs (AMD EPYC, Intel Xeon).", "HSE06-D3(BJ) single point in our DFT code, with a search for lower electronic states, 2 runs (127 to 137 atoms): 14 to 15 s each on one H100.", "ωB97M-V single point in our DFT code, with a search for lower electronic states, 2 runs (127 to 137 atoms): 28 to 30 s each on one H100.", "rev-vdW-DF2 single point of a molecule in our DFT code, with a search for lower electronic states, 2 runs (10 atoms): 19 to 35 s each on 8 vCPUs (AMD EPYC 9755, Intel Xeon).", "RPBE single point of a molecule in our DFT code, with a search for lower electronic states, 2 runs (10 atoms): 12 to 20 s each on 8 vCPUs (AMD EPYC 9755, Intel Xeon).", "HSE06-D3(BJ) single point of a molecule in our DFT code, with a search for lower electronic states, 2 runs (10 atoms): 20 to 24 s each on 8 vCPUs (AMD EPYC, AMD EPYC 9755).", "ωB97M-V single point of a molecule in our DFT code, with a search for lower electronic states, 2 runs (10 atoms): 90 to 93 s each on 8 vCPUs (AMD EPYC 9755, Intel Xeon).", "rev-vdW-DF2 single points on 4 structures in our DFT code, with a search for lower electronic states (137 atoms): 297 s on 16 vCPUs (Intel Xeon 6975P-C).", "RPBE single points on 4 structures in our DFT code, with a search for lower electronic states (137 atoms): 158 s on 16 vCPUs (Intel Xeon).", "HSE06-D3(BJ) single points on 4 structures in our DFT code, with a search for lower electronic states (137 atoms): 62 s on one H100.", "ωB97M-V single points on 4 structures in our DFT code, with a search for lower electronic states (137 atoms): 145 s on one H100.", "r²SCAN+rVV10 force constants by finite differences in our DFT code, 9 runs (127 to 137 atoms): 678 to 3,490 s each on 16 vCPUs (AMD EPYC, AMD EPYC 9755, Intel Xeon).", "r²SCAN+rVV10 force constants by finite differences in our DFT code, 2 runs (10 atoms): 288 to 315 s each on 8 vCPUs (AMD EPYC 9755, Intel Xeon).", "rev-vdW-DF2 single points on 3 structures in our DFT code, with a search for lower electronic states (137 atoms): 265 s on 16 vCPUs (Intel Xeon).", "RPBE single points on 3 structures in our DFT code, with a search for lower electronic states (137 atoms): 109 s on 16 vCPUs (AMD EPYC).", "HSE06-D3(BJ) single points on 3 structures in our DFT code, with a search for lower electronic states (137 atoms): 44 s on one H100.", "ωB97M-V single points on 3 structures in our DFT code, with a search for lower electronic states (137 atoms): 88 s on one H100."]}